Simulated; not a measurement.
{"formula": "Zr5Te4", "space_group": "I4/m", "property": "dilute substitutional solute", "of": {"solute": "Mn"}, "method": {"name": "r²SCAN supercell, relaxed in a fixed cell and corrected for its strain", "program": "dft", "known_error": "In pure non-magnetic metals, plain r²SCAN missed 22 measured heats of solution by 0.13 eV on average and up to 0.5, 32 changes of volume by 0.6 Å³ and up to 3.8, with transition metals' the worst, and 18 bindings with a vacancy by 0.07 eV and up to 0.2, and all three heats at saturation were 0.3 to 0.7 eV too high; no compound was checked."}, "notes": ["One atom of Mn took the place of one of Zr or Te in a supercell of 54 atoms that repeats every 10.9 Å, and the atoms were relaxed in the fixed cell. Each of three unlike sites was calculated.", "An element's sites are numbered in the order in which the structure lists them.", "The values leave out spin–orbit coupling."], "structure": {"cell": {"a": 10.862, "c": 3.882}, "sites": [["Zr", "2a", 0, 0, 0], ["Zr", "8h", 0.3091, 0.3691, 0], ["Te", "8h", 0.0529, 0.2794, 0]], "relaxed_in": "r²SCAN", "starting_structure": "a measured one from the Crystallography Open Database"}, "values": {"replaces": "Zr", "site": ["Zr", "2a", 0, 0, 0], "heat_of_solution_from_its_element_eV": 0.83, "chemical_potential_of_the_replaced_atom_for_that_heat_from_its_element_eV": -0.33, "heat_of_solution_at_saturation_eV": 0.92, "change_of_volume_Å3_per_solute_atom": -5.4, "solute_moment_μB": 4.0}, "ground_state": {"method": "r²SCAN", "program": "dft", "energy_above_hull_meV_per_atom": 0, "magnetic_order": "none"}, "notes_on_the_results": {"notes": ["Its heat of solution on Zr1 is 0.83 eV, counted from antiferromagnetic δ-Mn (space group Im-3m, lower in r²SCAN than its usual form). That is for the growth of the host that favours the solute most, with a chemical potential, counted from the element at 0 K, of −0.33 eV for Zr, in equilibrium with solid ZrTe from the Materials Project. The heat would be 1.14 eV on Zr2 and 1.73 eV on Te, in the growth that favours each. So those differences needn't be site preferences. The Mn prefers the site of Zr1 to that of Te by 1.22 eV where the host is grown poorest in Zr, and the site of Zr1 to that of Te by 0.65 eV where it is poorest in Te. At saturation the heat on Zr1 is 0.92 eV, with chemical potentials, counted from the elements at 0 K, of −0.09 eV for Mn and −0.33 eV for Zr, in equilibrium with solid ZrTe from the Materials Project and solid ZrMn₂ from the Materials Project. The higher the heat at saturation, the less dissolves.", "With the Mn on Zr1, relaxing moves the nearest atoms: 4 Te by 0.04 Å outwards; 8 Zr by 0.05 Å inwards. The Mn stays on the site, and as nearest neighbours has 8 Zr at 3.12 Å and 4 Te at 3.13 Å. By the cell's stress and the host's bulk modulus, each atom of Mn would shrink the crystal by 5.4 Å³, or 21% of a mean atom's volume. The Mn has a moment of 3.96 μB. A real solute's may fluctuate or be screened, which this calculation can't show, and its size and heat depend on it. The cell has a net moment of 2.50 μB, along the solute's. The host's largest moments, up to 0.12 μB, are on 8 Zr at 3.2 Å from the solute's site.", "On Zr2 the Mn would change the volume by −0.9 Å³, has a moment of 4.11 μB, and has 5 Te at 2.88 to 3.01 Å and 6 Zr at 3.08 to 3.64 Å. On Te it would change the volume by −4.1 Å³, has a moment of 4.11 μB, and has 6 Zr at 2.86 to 3.03 Å.", "No site between the atoms was calculated. Each cell was relaxed again after the Mn had been pushed 0.3 Å off its place, so that no symmetry could hold it. That gained no more than 0.02 eV. A lower form may still have been missed. Zero-point motion and the entropy of vibrations are left out."]}, "run_times": {"this_property": ["Choice of a supercell: 2 s on 16 vCPUs (AMD EPYC).", "r²SCAN single point (9 atoms, 648 k-points): 60 s on 4 vCPUs (AMD EPYC 7R43).", "r²SCAN single point, 8 runs: from 9 s (9 atoms, 648 k-points) to 7.3 min (54 atoms, 108 k-points, spin-polarised) on 16 vCPUs (AMD EPYC), summing to 23 min.", "r²SCAN relaxation in a fixed cell, 12 runs (54 atoms, 3×3×3 k-mesh): from 26 s (4 steps) to 6.1 min (spin-polarised, 8 steps) on 16 vCPUs (AMD EPYC), summing to 38 min.", "Together these used 16 vCPU-hours.", "Its runs, timed or not, include those on the perfect crystal, but not any shared ones behind its elements' energies and its competing phases."]}}